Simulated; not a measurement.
{"formula": "Hf3Ge2", "space_group": "P4/mbm", "property": "core-level shift in X-ray photoemission", "of": {"line": "Hf 4f", "reference": "hafnium, in space group 194"}, "method": {"name": "r²SCAN without spin–orbit coupling, with a core electron lifted to the Fermi level on one atom in a supercell of 40 atoms, and the valence electrons relaxed (ΔSCF). Our own script subtracts the reference crystal's result", "program": "VASP 6.6.1", "known_error": "In our tests on 43 lines of metals it missed the measured shifts by 0.3 eV on average, and Pd's and Pt's in intermetallics were about 0.6 too high."}, "notes": ["The sites of Hf are numbered as the structure lists them, and a value without a site is the mean over its atoms.", "A positive shift is a higher binding energy than the reference's. The initial-state part is from the level's depth in the ground state, and the screening part is positive where the hole is screened less well than in the reference. Satellites, vibrations and surfaces are left out.", "The level's depth is from the crystal's own cell, and the screening part from two runs of the supercell with the same settings, with the hole and without. There the hole's atom is a species of its own, and the others may have softer PAW files.", "The reference was calculated at its measured structure."], "values": {"binding_energy_from_the_fermi_level_eV": 14.11, "binding_energy_shift_eV": -0.09, "initial_state_part_eV": -0.13, "screening_part_eV": 0.04, "binding_energy_from_the_fermi_level_by_site_eV": {"Hf1": 13.87, "Hf2": 14.23}, "binding_energy_shift_by_site_eV": {"Hf1": -0.33, "Hf2": 0.03}, "initial_state_part_by_site_eV": {"Hf1": -0.35, "Hf2": -0.03}, "screening_part_by_site_eV": {"Hf1": 0.01, "Hf2": 0.06}, "counted_from": "the Fermi level", "reference_counted_from": "the Fermi level"}, "structure": {"cell": {"a": 7.115, "c": 3.703}, "sites": [["Hf", "2a", 0, 0, 0], ["Hf", "4h", 0.1698, 0.6698, 0.5], ["Ge", "4g", 0.3693, 0.8693, 0]], "relaxed_in": "r²SCAN", "starting_structure": "a calculated one from the Materials Project"}, "ground_state": {"method": "r²SCAN", "program": "our DFT code", "energy_above_hull_meV_per_atom": 0, "magnetic_order": "none"}, "run_times": {"this_property": ["VASP, r²SCAN ground state with its core levels, 2 runs: 29 s (2 atoms, 5,733 k-points) and 2.4 min (10 atoms, 450 k-points) on 16 vCPUs (AMD EPYC).", "VASP, r²SCAN ΔSCF core-level binding energy from a ground state and a core-hole run, 3 runs: from 8.0 min (36 atoms, 48 k-points) to 21 min (40 atoms, 3×3×3 k-mesh) on 16 vCPUs, summing to 40 min.", "Together these used 12 vCPU-hours.", "Its runs, timed or not, include those on its reference."]}}